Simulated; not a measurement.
{"formula": "LiCrF4", "space_group": "P2_1/c", "property": "orbital make-up of the electronic states", "method": {"name": "r²SCAN+U (U = 1 eV on Cr), with Löwdin's projections of the states", "program": "our DFT code", "known_error": "In our tests on eleven compounds of Cr to Ni, VASP's U, which acts on other orbitals than our DFT code's, gave the d states 1 to 9 points more of the valence edge, in one made the lowest empty state another band's, and moved the d states' centre up by up to 0.4 eV and the anion's p down by up to 0.6 in the five where those were compared, while another choice of orbitals often changes a share by 10 to 60% of itself."}, "notes": ["Our DFT code projects the states on free atoms' orbitals, made orthogonal by Löwdin's method, and our own script averages over energy, so counts and shares are approximate.", "A shell's centre is the mean energy of the middle 80% of its filled states, over all its element's atoms, and its marks are the means around their 10% and 90% points. Its count includes its share of the bonds, so a formally empty shell has one too.", "What a shell has below the lowest energy that is counted, as in the 2s bands of N, O and F, is left out, so its count can be short.", "Energies are from the valence-band top, and states are counted down to −12 eV. A shell may have gaps between its marks, so its centre is a mean and needn't be a level. Weight in a distant band can pull a mark far out, and the centre too.", "The U lowers the filled states of the shell that it acts on and raises the empty ones, so these figures depend on its size.", "The shares of the highest filled and the lowest empty state are means over any states that are degenerate with them. Those within 0.3 eV can differ, since a flatter band nearby can outweigh that state.", "The rest of the states lies in shells that aren't named, such as most elements' outer s, or in no orbital, as between the atoms. Most metals' empty p shells aren't projected on, so their neighbours' counts and shares take in part of that weight.", "The remaining notes are on the crystal's structure and ground state.", "In our tests on five chlorides and bromides, the gap in r²SCAN with a U was up to 1.5 eV too narrow. We have tested no fluoride, whose gap may be several eV too narrow.", "r²SCAN+U can choose the wrong magnetic order, or give one to a crystal that really has none."], "structure": {"cell": {"a": 5.517, "b": 4.577, "c": 5.481, "beta": 113.95}, "sites": [["Li", "2a", 0, 0, 0], ["Cr", "2d", 0.5, 0, 0.5], ["F", "4e", 0.1739, 0.1969, 0.3588], ["F", "4e", 0.3558, 0.7211, 0.6706]], "relaxed_in": "r²SCAN+U (U = 1 eV on Cr)", "starting_structure": "a calculated one from the Alexandria database"}, "values": {"filled_shells": {"Cr 3d": {"electrons_per_atom": 3.9, "centre_eV": -2.15, "lower_mark_eV": -5.6, "upper_mark_eV": -0.1}, "F 2p": {"electrons_per_atom": 5.7, "centre_eV": -3.67, "lower_mark_eV": -5.6, "upper_mark_eV": -2.0}}, "shares_within_0.3_eV_of_the_valence_band_top_percent": {"Cr 3d": 64, "F 2p": 33, "the rest": 3}, "shares_within_0.3_eV_of_the_conduction_band_bottom_percent": {"Cr 3d": 80, "F 2p": 12, "the rest": 8}, "shares_of_the_highest_filled_state_percent": {"Cr 3d": 60, "F 2p": 37, "the rest": 3}, "shares_of_the_lowest_empty_state_percent": {"Cr 3d": 83, "F 2p": 8, "the rest": 8}}, "ground_state": {"method": "r²SCAN+U", "program": "our DFT code", "energy_above_hull_meV_per_atom": 6, "magnetic_order": "antiferromagnetic"}, "notes_on_the_results": {"notes": ["The remaining notes are on the crystal's structure and ground state.", "The crystal lies 6 meV per atom above another structure of this formula, one built by analogy with a form of NaCrF₄, in space group P2_1/c too but with its atoms arranged differently."]}, "run_times": {"this_property": ["Our DFT code, r²SCAN+U single point with density of states (12 atoms, 150 k-points, 1,452-point k-mesh for the density of states, spin-polarised): 48 s on 16 vCPUs (AMD EPYC)."]}}